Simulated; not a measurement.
{"formula": "Fe2NiRh", "space_group": "Cmmm", "property": "optical response and colour of a metal", "method": {"name": "r²SCAN", "program": "dft", "known_error": "In our tests on 21 metals, its reflectance near 633 nm missed the measured one by 4 percentage points in the median, but by 19 to 28 in copper, TiN and AuAl₂, and in an earlier test by 38 in VN."}, "notes": ["The spectrum is that of independent particles, without local fields or spin–orbit coupling. The free electrons' damping isn't calculated, but taken as 0.1 eV. The transitions between bands are smeared by 0.1 eV, and their lifetimes, which would smooth peaks and dips, are left out.", "A reflectance is a flat surface's at normal incidence, and the colour is that of its mirror reflection in daylight. They and ε are means over polarisations. The film is free-standing and has that mean ε, and the sunlight is AM1.5G. The sphere is far smaller than the wavelength, and a value for a range is a mean over photon energy. The dip is the lowest clear local minimum from 390 to 750 nm, and its place is only rough.", "These are the figures of the magnetic order that is given, and can change much with that order. The plasma energy and colour can be far off if the moments are false.", "The lowest plasmon is taken as the first energy at which ε₁ rises through zero with an ε₂ under 2, or under 5 if that zero is sharp.", "The remaining notes are on the crystal's structure and ground state.", "r²SCAN puts the magnetic metals Cr, Fe and Co too low in energy beside many of their compounds, so one that has been made can seem unstable, most of all where that element is among its competing phases.", "r²SCAN can give a metal moments that are too large, or that the real one lacks, and can choose the wrong order."], "caution": "The crystal's structure or ground state is in some doubt; see the notes after the results.", "values": {"unscreened_plasma_energy_of_free_electrons_eV": 5.95, "least_unscreened_plasma_energy_over_polarisations_eV": 5.79, "polarisation_of_plasmon_and_onset": "none, as they are those of the mean ε", "lowest_plasmon_eV": null, "interband_onset_eV": null, "reflectance_percent": {"450 nm": 59, "550 nm": 59, "633 nm": 58, "650 nm": 57}, "permittivity_at_633_nm": {"ε1": 1.8, "ε2": 27}, "dip_in_reflectance": {"wavelength_nm": 650, "reflectance_percent": 57}, "interband_ε2": {"0.5 eV": 25, "0.75 eV": 21, "1 eV": 31, "1.25 eV": 28, "1.5 eV": 28, "2 eV": 27, "3 eV": 19, "5 eV": 5.5}, "colour_CIELAB": {"L*": 81, "a*": -1, "b*": 0, "C*": 1}, "sunlight_absorbed_by_an_opaque_piece_percent": 37, "daylight_through_a_10_nm_film_percent": 16, "width_of_hyperbolic_range_eV": 0.0, "absorption_of_a_small_sphere_in_water_um2_per_um3": {"400 to 700 nm": 11, "700 to 1350 nm": 4.8}, "mean_interband_ε2_from_800_to_2500_nm": 26}, "structure": {"cell": {"a": 5.423, "b": 6.683, "c": 2.764}, "sites": [["Fe", "4e", 0.25, 0.25, 0], ["Ni", "2c", 0.5, 0, 0.5], ["Rh", "2d", 0, 0, 0.5]], "relaxed_in": "r²SCAN", "starting_structure": "a calculated one from the Alexandria database"}, "ground_state": {"method": "r²SCAN", "program": "dft", "energy_above_hull_meV_per_atom": 89, "magnetic_order": "ferromagnetic"}, "notes_on_the_results": {"notes": ["The free electrons' plasma energy is 5.95 eV (5.9 along a, 6.1 along b and 5.8 along c). The mean ε₁ first rises through zero at 1.66 eV, but with an ε₂ of 27 that is too damped to count as a plasmon. The mean ε has no plasmon up to 24 eV.", "Up to 8 eV, the mean ε₂ of the transitions between bands has a local peak of 31 at 1.1 eV. It is already over 1 at 0.3 eV, the lowest energy that is looked at, so no onset is given.", "At 633 nm, by axis, ε is −2.4 + 22i along a, 5.2 + 27i along b and 2.6 + 31i along c. Depending on the polarisation, it reflects 57% along a, 56% along b and 60% along c, a contrast of 4 points.", "The absorption of a small sphere of it in water has no strong, clear peak between 0.5 and 5 eV, but rises to 96 μm² per μm³ by 5 eV. The sphere's plasmon needs ε₁ near −3.5 and a small ε₂.", "From 1.30 eV to 2.28 eV, ε₁ is negative for one polarisation and positive for another. But to count as hyperbolic it has to be larger in size than ε₂ in both, and no such range is 0.05 eV wide. Within that stretch it comes nearest at 1.82 eV, where ε is −4.8 + 24i along a, 4.9 + 25i along b and 2.8 + 30i along c.", "The remaining notes are on the crystal's structure and ground state.", "The ground state leaves out spin–orbit coupling, which is strong on Rh, and can change or remove the moments, and with them the order and any gap."]}, "run_times": {"this_property": ["r²SCAN single point with independent-particle optics (4 atoms, 4,056 k-points, 2,028-point k-mesh for the optics, 76 bands, k·p interpolation between the k-points, spin-polarised): 1.9 min on 16 vCPUs (Intel Xeon)."]}}